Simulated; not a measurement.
{"material": "Pnma Co₂Si(100) on Fm-3m CeO₂(111)", "family": "metals on semiconductors and insulators", "design": {"substrate": "CeO2", "film": "Co2Si", "fit": 1}, "method": "One abrupt interface between two stoichiometric slabs in vacuum, at 0 K, with the film strained to the substrate. Indices are on the axes of each space group's standard setting. Each crystal was relaxed beforehand in r²SCAN+rVV10 in VASP. The learned potential PET-MAD ranked its faces and endings, and with D3 chose the arrangement, and but for magnetic metals and some other magnets set the film's thinning and inner displacements and each slab's far face, which DFT holds as they are. r²SCAN+rVV10 in our DFT code (PAW, 480 eV, dipole correction) relaxed up to 6 Å on each side of the interface, and the same atoms of each slab alone, for up to three pairs of endings. The values are those of the pair with the highest work of separation less the cost of its two cuts, which is the potential's less what the bare slabs gain in DFT. Band edges are those of the unstrained bulk crystals in HSE06, plus any spin–orbit shift from r²SCAN in VASP, lined up by the atoms' potentials in each slab's middle, and followed to the interface along any field there.", "check_against_measurements": {"summary": "The barriers were compared with published measurements on 249 pairs, whatever face was measured and with a pair's two barriers related by its measured gap, and were 0.45 eV off for electrons and 0.53 for holes (root mean square), with the largest misses on wide gaps. Their differences between two substrates under one metal beat predicting none, though for electrons only narrowly without the gaps of over 5 eV, but those between two metals on one substrate didn't: they were 0.44 eV off against 0.38, though 70% of those measured at 0.2 eV or more had the right sign. The works were compared with those of 62 pairs, mostly from liquid drops on ceramics or glass and then raised by 28% (the median by which the solid metals' calculated surface energies exceed their liquids' measured surface tensions), and were 0.76 J/m² too high on average, most of all on nitrides, SiC and diamond, and their differences were worse than predicting none (1.04 against 0.54 J/m²). The dipole is unchecked. Where two metals' barriers were calculated to differ by 0.65 eV or more, the measured difference was typically a third of that, so a ranking of metals is the calculation's, and may not hold in real contacts. The 25 electron barriers that were calculated at 0.6 eV or less, with 1.5 eV or more for holes, were 0.5 eV too low on average. About a fifth of the library was added after this comparison: most of its magnets, ordered alloys and semimetals, every crystal of over 24 atoms, and those with Pr, Nd or a noble gas. Eleven electron barriers with those metals, seven of them Cr's, were then 0.77 eV off, or 0.43 without Cr on BN, which was 2.2 eV too low. Three more were stopped unfinished.", "properties": {"electron barrier": {"bar": "missed, with an error in a change of substrate of 0.63 eV, against a bar of 0.40 and 1.31 for predicting no change", "least_change_taken_as_resolved": "0.65 eV"}, "hole barrier": {"bar": "missed, with an error in a change of substrate of 0.80 eV, against a bar of 0.40 and 1.71 for predicting no change", "least_change_taken_as_resolved": "0.8 eV"}}, "failed": {"a barrier's change between two metals on one substrate": "an error of 0.44 eV, against a bar of 0.40 and 0.38 for predicting no change", "work of separation": "an error in a change of 1.04 J/m², against a bar of 0.45 and 0.54 for predicting no change"}}, "known_limit": "Against measurements of liquid metals on crystals with a gap, this method's works of separation did worse than predicting no change. They are those of ideal, clean faces, and can be many times the measured ones, above all on diamond, SiC and nitrides.", "warnings": ["Co₂Si is taken to have no magnetic order, and so has no spin here, whether or not r²SCAN would give it a moment.", "Nothing tests how far the two crystals would react in time, or whether this interface could be grown. Other faces, endings or oxygen contents can give very different values."], "substrate": {"formula": "CeO2", "space_group": "Fm-3m", "lattice_lengths_A": [5.422, 5.422, 5.422], "face": "(111)", "cells_in_the_ending": 1, "outer_planes_before_relaxing": "O, Ce at 0.8 Å, O at 1.6 Å", "on_the_relaxed_bare_face": "each element's outermost atom lies at a depth of 0.0 Å for O and 0.8 Å for Ce", "hse06_gap_eV": 3.48, "r2scan_rvv10_gap_without_spin_orbit_coupling_eV": 2.23, "spin_orbit_coupling_included": true, "bare_ionisation_energy_eV": 7.22, "bare_electron_affinity_eV": 3.74}, "film": {"formula": "Co2Si", "space_group": "Pnma", "lattice_lengths_A": [4.798, 3.659, 6.982], "face": "(100)", "cells_in_the_ending": 1, "outer_planes_before_relaxing": "Co, Co at 0.4 Å, CoSi at 1.1 Å, CoSi at 1.7 Å", "on_the_relaxed_bare_face": "each element's outermost atom lies at a depth of 0.0 Å for Co and 0.6 Å for Si", "note": "The lattice lengths are the unstrained crystal's, and the bare levels the strained film's.", "bare_work_function_eV": 4.11}, "fit": "1 cell of Co₂Si(100) on 2 of CeO₂(111), with [010] along [10-1], in 25.5 Å² and 66 atoms; the film is strained by +4.8% and −4.9% in the plane and +0.3% along its normal", "values": {"electron_barrier_eV": 0.74, "hole_barrier_eV": 2.74, "work_of_separation_J_per_m2": 2.81, "shortest_distance_across_A": 1.8, "interface_dipole_eV": -0.37}, "standard_errors": {}, "definitions": {"electron_barrier_eV": "The substrate's conduction edge less the Fermi level.", "hole_barrier_eV": "The Fermi level less the substrate's valence edge.", "work_of_separation_J_per_m2": "The energy to part the interface into two relaxed slabs, with the film still strained.", "shortest_distance_across_A": "The shortest distance between an atom of the substrate and one of the film.", "interface_dipole_eV": "How far joining raises the film's levels against the substrate's, from where a common vacuum level puts them."}, "search": ["the learned potential PET-MAD, with D3's dispersion, relaxed 48 placings of 3 pairs of endings, and has a work of separation of 2.88 J/m² for this one", "CeO₂ ends, before relaxing and in one cell of its face, in O, Ce at 0.8 Å, O at 1.6 Å", "Co₂Si ends, before relaxing and in one cell of its face, in Co, Co at 0.4 Å, CoSi at 1.1 Å, CoSi at 1.7 Å"], "other_endings": ["in the same DFT with Co₂Si ending in Co, CoSi at 0.7 Å, CoSi at 1.3 Å, Co at 2.0 Å, which ranks 0.78 J/m² behind: electron barrier 0.74 eV, hole barrier 2.74 eV, dipole +0.06 eV and work of separation 2.02 J/m², with a bare work function of 4.54 eV for Co₂Si and Co–O nearest across (its joined cell's furthest atom, of Co, moved 0.39 Å)", "in the same DFT with Co₂Si ending in CoSi, CoSi at 0.7 Å, Co at 1.4 Å, Co at 1.8 Å, which ranks 0.79 J/m² behind: electron barrier 0.75 eV, hole barrier 2.72 eV, dipole +0.34 eV and work of separation 2.02 J/m², with a bare work function of 4.83 eV for Co₂Si and Si–O nearest across (its joined cell's furthest atom, of O, moved 0.47 Å; less sure, for charge in r²SCAN's own bands)"], "bonding": "shortest distance across 1.80 Å (Co–O, the film's atom first); contacts within 1.17 times their covalent radii and 0.7 Å of both atoms' shortest: Co–O 7.9 per nm² at 1.80–1.83 Å, Si–Ce 7.9 per nm² at 3.45–3.58 Å", "structure": {"cell_A": [[3.834, 0.0, 0.0], [0.0, 6.641, 0.0], [0.0, 0.0, 43.2]], "symbols": "O Ce O O Ce O O Ce O O Ce O O Ce O O Ce O O Ce O O Ce O O Ce O O Ce O O Ce O O Ce O Co Si Si Co Co Co Co Si Si Co Co Co Co Si Si Co Co Co Co Si Si Co Co Co Co Si Si Co Co Co", "substrate_atoms": 36, "positions_from_the_learned_potential_A": [[0.0, 0.0, 6.64], [1.92, 1.11, 7.39], [0.0, 2.21, 8.19], [1.92, 1.11, 9.71], [3.83, 2.22, 10.51], [0.0, 6.64, 11.28], [0.0, 2.21, 12.84], [0.0, 0.0, 13.63], [1.92, 1.11, 14.41], [0.0, 0.0, 15.97], [1.92, 1.11, 16.76], [0.0, 2.21, 17.54], [1.92, 1.1, 19.12], [3.83, 2.22, 19.87], [3.83, 0.0, 20.7], [3.83, 2.23, 22.24], [3.83, 6.63, 22.95], [1.91, 1.1, 23.78], [1.92, 3.32, 6.64], [0.0, 4.43, 7.39], [1.92, 5.54, 8.19], [0.0, 4.43, 9.71], [1.92, 5.54, 10.51], [1.92, 3.32, 11.28], [1.92, 5.53, 12.84], [1.92, 3.32, 13.63], [0.0, 4.43, 14.41], [1.92, 3.32, 15.97], [0.0, 4.43, 16.76], [1.92, 5.53, 17.54], [3.83, 4.43, 19.12], [1.92, 5.53, 19.86], [1.92, 3.32, 20.7], [1.92, 5.52, 22.24], [1.92, 3.32, 22.98], [3.83, 4.44, 23.86], [1.9, 5.51, 36.56], [1.91, 3.3, 36.39], [3.82, 0.01, 36.1], [3.82, 2.25, 35.72], [3.82, 4.52, 35.29], [1.91, 0.95, 35.12], [1.9, 3.22, 34.16], [1.91, 5.48, 34.24], [3.82, 2.14, 33.53], [3.82, 6.55, 33.66], [3.82, 4.27, 32.86], [1.9, 1.29, 32.6], [1.9, 5.63, 31.93], [1.9, 3.41, 31.75], [3.82, 0.09, 31.32], [3.82, 2.31, 31.19], [3.82, 4.65, 30.47], [1.9, 0.87, 30.22], [1.9, 3.22, 29.52], [1.9, 5.43, 29.33], [3.82, 2.12, 28.94], [3.82, 6.53, 28.74], [3.82, 4.18, 28.04], [1.91, 1.33, 27.87], [1.91, 5.6, 27.08], [1.91, 3.39, 26.59], [3.83, 6.61, 26.43], [3.82, 2.19, 26.58], [3.82, 4.48, 25.66], [1.91, 1.04, 25.57]], "relaxed_positions_A": [[0.0, 0.0, 6.64], [1.92, 1.11, 7.39], [0.0, 2.21, 8.19], [1.92, 1.11, 9.71], [3.83, 2.22, 10.51], [0.0, 6.64, 11.28], [0.0, 2.21, 12.84], [0.0, 0.0, 13.63], [1.92, 1.11, 14.41], [0.0, 0.0, 15.97], [1.92, 1.11, 16.76], [0.0, 2.21, 17.54], [1.92, 1.1, 19.12], [3.83, 2.22, 19.89], [3.83, 0.0, 20.69], [3.83, 2.23, 22.25], [3.83, 6.63, 22.98], [1.91, 1.1, 23.77], [1.92, 3.32, 6.64], [0.0, 4.43, 7.39], [1.92, 5.54, 8.19], [0.0, 4.43, 9.71], [1.92, 5.54, 10.51], [1.92, 3.32, 11.28], [1.92, 5.53, 12.84], [1.92, 3.32, 13.63], [0.0, 4.43, 14.41], [1.92, 3.32, 15.97], [0.0, 4.43, 16.76], [1.92, 5.53, 17.54], [3.83, 4.43, 19.11], [1.92, 5.53, 19.88], [1.91, 3.32, 20.69], [1.91, 5.52, 22.24], [1.91, 3.32, 23.01], [3.83, 4.43, 23.85], [1.91, 5.51, 36.59], [1.91, 3.3, 36.42], [3.83, 0.01, 36.13], [3.83, 2.25, 35.74], [3.82, 4.52, 35.32], [1.91, 0.95, 35.15], [1.91, 3.23, 34.19], [1.91, 5.48, 34.27], [3.82, 2.15, 33.56], [3.83, 6.56, 33.69], [3.82, 4.27, 32.88], [1.91, 1.29, 32.63], [1.91, 5.64, 31.96], [1.91, 3.41, 31.78], [3.82, 0.09, 31.35], [3.82, 2.32, 31.21], [3.82, 4.66, 30.48], [1.91, 0.88, 30.23], [1.91, 3.22, 29.53], [1.91, 5.43, 29.32], [3.82, 2.13, 28.96], [3.82, 6.54, 28.77], [3.82, 4.21, 28.06], [1.91, 1.31, 27.89], [1.91, 5.59, 27.09], [1.91, 3.37, 26.58], [3.83, 6.61, 26.43], [3.83, 2.19, 26.63], [3.83, 4.48, 25.67], [1.91, 1.02, 25.57]], "largest_force_eV_per_A": 0.014}, "notes_on_the_results": {"warnings": ["Co₂Si relaxed to a volume 6% under that of the measured structure from which it started."]}, "run_times": ["structure search with the learned potential PET-MAD and D3 (66 atoms): 182 s on 16 vCPUs (AMD EPYC).", "r²SCAN+rVV10 potentials and edges of a bulk crystal in our DFT code (3 atoms): 14 s on 16 vCPUs (AMD EPYC).", "HSE06 band edges of a bulk crystal in our DFT code (3 atoms): 74 s on 16 vCPUs (AMD EPYC).", "r²SCAN+rVV10 relaxation of a slab in our DFT code, 4 runs (36 to 66 atoms): 107 to 7,360 s each on 16 vCPUs (AMD EPYC).", "r²SCAN+rVV10 single point of a slab in our DFT code, 4 runs (36 to 66 atoms): 110 to 3,331 s each on 16 vCPUs (AMD EPYC, Intel Xeon).", "r²SCAN+rVV10 relaxation of a slab in our DFT code, 3 runs (30 atoms): 39 to 74 s each on 16 vCPUs (AMD EPYC).", "r²SCAN+rVV10 single point of a slab in our DFT code, 3 runs (30 atoms): 31 to 105 s each on 16 vCPUs (AMD EPYC, Intel Xeon)."]}